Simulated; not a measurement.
{"formula": "Ca5Ir2Bi", "space_group": "I4/mcm", "property": "optical response and colour of a metal", "method": {"name": "r²SCAN", "program": "dft", "known_error": "In our tests on 21 metals, its reflectance near 633 nm missed the measured one by 4 percentage points in the median, but by 19 to 28 in copper, TiN and AuAl₂, and in an earlier test by 38 in VN."}, "notes": ["The spectrum is that of independent particles, without local fields or spin–orbit coupling. The free electrons' damping isn't calculated, but taken as 0.1 eV. The transitions between bands are smeared by 0.1 eV, and their lifetimes, which would smooth peaks and dips, are left out.", "A reflectance is a flat surface's at normal incidence, and the colour is that of its mirror reflection in daylight. They and ε are means over polarisations. The film is free-standing and has that mean ε, and the sunlight is AM1.5G. The sphere is far smaller than the wavelength, and a value for a range is a mean over photon energy. The dip is the lowest clear local minimum from 390 to 750 nm, and its place is only rough.", "The lowest plasmon is taken as the first energy at which ε₁ rises through zero with an ε₂ under 2, or under 5 if that zero is sharp. The strongest peak of energy loss can lie far higher. Over 8 eV ε₁ often grazes zero, so the plasmon can be many eV wide, and another zero could have counted. Its energy hasn't been tested against measurement."], "values": {"unscreened_plasma_energy_of_free_electrons_eV": 2.24, "least_unscreened_plasma_energy_over_polarisations_eV": 1.87, "polarisation_of_plasmon_and_onset": "across c", "lowest_plasmon_eV": 11.0, "interband_onset_eV": null, "reflectance_percent": {"450 nm": 42, "550 nm": 36, "633 nm": 39, "650 nm": 39}, "permittivity_at_633_nm": {"ε1": 3.8, "ε2": 10}, "dip_in_reflectance": {"wavelength_nm": 580, "reflectance_percent": 34}, "interband_ε2": {"0.5 eV": 37, "0.75 eV": 22, "1 eV": 20, "1.25 eV": 14, "1.5 eV": 8.6, "2 eV": 9.7, "3 eV": 11, "5 eV": 5.5}, "colour_CIELAB": {"L*": 66, "a*": 4, "b*": -6, "C*": 7}, "sunlight_absorbed_by_an_opaque_piece_percent": 56, "daylight_through_a_10_nm_film_percent": 41, "width_of_hyperbolic_range_eV": 0.0, "absorption_of_a_small_sphere_in_water_um2_per_um3": {"400 to 700 nm": 16, "700 to 1350 nm": 9.2}, "mean_interband_ε2_from_800_to_2500_nm": 19}, "structure": {"cell": {"a": 7.712, "c": 14.89}, "sites": [["Ca", "4c", 0, 0, 0], ["Ca", "16l", 0.1753, 0.6753, 0.1275], ["Ir", "8h", 0.3823, 0.8823, 0], ["Bi", "4a", 0, 0, 0.25]], "relaxed_in": "r²SCAN", "starting_structure": "a guess, made by putting other elements into another crystal's structure, and relaxing or resizing it with learned potentials"}, "ground_state": {"method": "r²SCAN", "program": "dft", "energy_above_hull_meV_per_atom": 3, "magnetic_order": "none"}, "notes_on_the_results": {"notes": ["The free electrons' plasma energy is 2.24 eV (2.4 across c and 1.9 along c). The plasmon is given for light polarised across c, where the crystal conducts best. That polarisation's ε₁ first rises through zero at 0.77 eV, but with an ε₂ of 25 that is too damped to count as a plasmon. The lowest zero that is sharp, or has little loss, is the plasmon at 11.00 eV.", "Up to 8 eV, the mean ε₂ of the transitions between bands has a local peak of 13 at 2.8 eV. For light polarised across c, the ε₂ of the transitions between bands is already over 1 at 0.3 eV, the lowest energy that is looked at, so no onset is given. A clear window, in which it stays under 1 just above the plasmon, is looked for only where the plasmon lies under 5 eV.", "The absorption of a small sphere of it in water has no strong, clear peak between 0.5 and 5 eV, but rises to 90 μm² per μm³ by 5 eV. The sphere's plasmon needs ε₁ near −3.5 and a small ε₂.", "From 0.95 eV to 1.56 eV, ε₁ is negative for one polarisation and positive for another, and that is the widest of several such stretches. But to count as hyperbolic it has to be larger in size than ε₂ in both, and no such range is 0.05 eV wide. Within that stretch it comes nearest at 1.32 eV, where ε is −4.9 + 14i across c and 3.9 + 6.9i along c."]}, "run_times": {"this_property": ["r²SCAN single point with independent-particle optics (16 atoms, 147 k-points, 291 bands, k·p interpolation between the k-points): 3.7 min on 4 vCPUs (AMD EPYC)."]}}